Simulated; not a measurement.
{"material": "amorphous Al₇₂Hf₁₂Zr₉Y₇ oxide", "nominal_atomic_percent": {"Al": 27.64, "Hf": 4.61, "O": 61.61, "Y": 2.69, "Zr": 3.45}, "how_its_cells_were_made": "The learned potential PET-MAD-S 1.6 cooled 6 melts of about 99 atoms (starting temperature 2900 to 3600 K) at 65 to 79 K/ps, with its pressure corrected to DFT's, to 45% of their starting temperature, and then to 300 K in a few ps. VASP, in r²SCAN+rVV10 without spin, then relaxed each glass's atoms and volume at 0 K. Springs kept the hot anions from pairing. So fast a quench leaves more disorder than a real glass has, and the composition may really crystallise or unmix.", "cell": "Number 1 of 6. One cell's values scatter about the glass's.", "atoms_in_the_cell": {"Al": 27, "Hf": 5, "O": 61, "Y": 3, "Zr": 3}, "structure": {"method": "A learned potential's quench, last relaxed in r²SCAN+rVV10 by our DFT code.", "cubic_cell_side_angstrom": 10.323, "positions_angstrom": {"Al": [[1.43, 9.55, 8.28], [10.08, 7.39, 7.79], [4.9, 7.37, 1.08], [6.83, 2.03, 7.22], [8.84, 4.34, 7.91], [2.32, 1.04, 0.6], [10.31, 8.83, 4.53], [5.35, 1.69, 9.94], [8.2, 9.42, 8.6], [7.91, 3.19, 10.3], [9.37, 8.37, 0.72], [2.7, 8.63, 3.62], [2.31, 8.46, 0.52], [1.99, 0.78, 5.6], [3.4, 5.2, 0.83], [1.78, 6.53, 5.08], [6.87, 5.19, 2.51], [7.84, 1.01, 4.59], [4.26, 4.62, 6.36], [6.75, 4.36, 5.08], [5.79, 4.87, 9.34], [4.99, 7.3, 4.69], [4.29, 3.48, 3.22], [4.78, 2.04, 5.23], [3.25, 3.41, 9.02], [1.15, 6.52, 2.07], [8.32, 6.07, 10.24]], "Hf": [[4.86, 10.32, 2.43], [9.65, 1.09, 6.86], [6.61, 6.88, 7.11], [9.21, 6.12, 5.36], [8.36, 0.77, 1.59]], "O": [[10.02, 2.94, 7.8], [4.86, 5.51, 7.94], [6.82, 1.79, 0.58], [0.59, 4.86, 1.77], [7.32, 3.37, 8.59], [5.98, 3.95, 3.4], [4.12, 0.97, 0.68], [2.38, 4.81, 9.75], [1.39, 7.66, 8.51], [7.8, 4.97, 6.46], [1.29, 0.66, 7.2], [2.9, 6.71, 1.6], [4.83, 3.39, 9.75], [4.74, 7.7, 6.56], [5.82, 8.84, 1.42], [0.66, 5.08, 4.72], [3.25, 3.43, 7.34], [6.65, 7.93, 4.93], [0.7, 7.76, 0.91], [0.93, 2.16, 5.18], [6.26, 0.92, 5.58], [2.66, 5.8, 6.5], [7.3, 4.62, 0.87], [5.51, 5.66, 5.42], [6.66, 8.67, 8.1], [5.49, 1.25, 8.27], [10.12, 5.52, 7.32], [1.27, 2.02, 1.69], [9.9, 9.39, 7.92], [9.23, 9.38, 2.29], [2.08, 2.27, 9.63], [5.83, 6.69, 2.71], [8.25, 7.05, 1.42], [2.9, 9.41, 1.99], [8.5, 9.78, 10.31], [7.12, 5.96, 8.93], [4.45, 9.12, 3.99], [3.65, 0.94, 5.87], [9.22, 10.22, 5.15], [9.3, 4.6, 9.72], [5.01, 5.76, 0.37], [6.95, 0.07, 3.11], [8.53, 7.41, 6.79], [9.16, 7.45, 9.42], [5.76, 3.26, 6.21], [1.15, 7.54, 3.5], [1.71, 9.95, 10.02], [7.99, 0.75, 7.91], [3.31, 3.93, 1.94], [9.04, 7.64, 4.08], [8.24, 2.32, 5.87], [3.81, 7.93, 9.98], [8.74, 1.91, 3.25], [3.68, 3.64, 4.87], [3.29, 7.03, 4.33], [9.32, 2.34, 0.59], [3.09, 9.19, 7.65], [8.04, 5.11, 3.91], [0.54, 7.58, 5.9], [4.6, 1.74, 3.43], [1.59, 9.74, 4.53]], "Y": [[1.3, 3.9, 6.58], [0.23, 3.11, 3.35], [5.04, 9.86, 6.91]], "Zr": [[0.67, 3.52, 0.2], [3.31, 7.21, 8.03], [7.39, 8.26, 3.08]]}}, "density": {"method": "The volume that VASP's r²SCAN+rVV10 gave after the learned potential's quench.", "known_error": "It was 4% from the measured density (root mean square) in 45 oxide glasses and dense films.", "g_per_cm3": 4.74}, "thermal_conductivity": {"method": "Calculated by the harmonic theory of Allen and Feldman, in r²SCAN+rVV10 without spin, by our plane-wave PAW DFT code. That relaxed the cell's atoms again at its volume, to 0.003 eV/Å, and found its force constants by perturbation theory, at 500 eV and Γ. They were interpolated to 4×4×4 wavevectors, with the long-ranged forces of the Born charges. A mode's diffusivity sums its couplings to the others by the heat flux, and we gave that sum's delta function a Gaussian's standard deviation of 1.4 meV, which is four spacings of the lower half of the modes. The modes have Bose–Einstein statistics, and the structure is frozen at every temperature. Anharmonicity, the long free paths of sound waves, any electrons' heat and a film's interfaces are left out.", "known_error": "It usually reads low, and it failed its check on films. For about 55 bulk oxide glasses at room temperature, it gave a median 0.8 of the measured value, and 0.65 to 1.1 for eight in ten. About a quarter of those were measured as diffusivities, which we multiplied by our own heat capacities. For 19 oxide and nitride films the median was 0.8 too, but that range was 0.5 to 1.6, and it predicted the changes between one laboratory's films no better than assuming none. In–Zn and In–Ga–Zn oxides read 0.45 to 0.75, and no oxide of Hf or Zr could be checked. Other temperatures are nearly unchecked, and the cold values can be much lower still, as Si₃N₄'s was at 100 K.", "at_300_k_w_per_m_k": 1.1, "along_x_y_and_z_at_300_k_w_per_m_k": [1.08, 1.1, 1.11], "by_temperature_w_per_m_k": {"100 K": 0.432, "150 K": 0.665, "200 K": 0.851, "250 K": 0.993, "300 K": 1.1, "400 K": 1.23, "500 K": 1.31, "600 K": 1.36}}, "dielectric_response": {"method": "Perturbation theory in r²SCAN+rVV10 by our DFT code, on a shifted 2×2×2 mesh, with the ions' part from the harmonic modes at Γ. One soft mode can dominate that part in a cell.", "known_error": "These weren't themselves checked against measurements. In 356 oxide cells both constants were a median 2% above those of a method in VASP, whose static constant erred by about 25% against measured oxides. That one was 1.6 to 1.8 times too high for five of nine films with much La or Zr, and only 0.4 to 0.6 of the four highest measured constants, those of Nb₂O₅, SrTa₂O₆, LaLuO₃ and a bismuth borate.", "electronic_dielectric_constant": 3.35, "static_dielectric_constant": 11.9, "mean_born_charges_e": {"Al": 2.89, "Hf": 4.5, "O": -2.06, "Y": 3.66, "Zr": 4.65}}, "run_times": ["r²SCAN+rVV10 relaxation, perturbation theory with a field and Allen–Feldman sums in our DFT code (99 atoms): 393 s on 16 vCPUs (AMD EPYC)."]}